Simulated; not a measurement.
{"title": "On MnCl₂(10-14), one Mn atom takes 2 SCH₃ in exchange for the surface's halide", "sort": "ligand exchange", "process": "A model of a step in thermal atomic layer etching. Materials and reagents are varied systematically, so this pair needn't be a known or workable etch.", "surface": "MnCl₂(10-14). The reacting atom is one of the top Mn atoms, chosen for its low coordination. It starts with 5 Cl as neighbours, of which no Cl is terminal.", "notation": "Each energy is that of its equation's right side less the left, so it's negative where energy is released. What isn't in square brackets is a gas.", "series": [{"series": "On chlorides, heavier halides and chlorinated surfaces, a metal atom takes 2 SCH₃ in exchange for the surface's halide", "what_changes": "the surface", "here": "MnCl₂(10-14)"}, {"series": "On the (10-14) face of a dichloride of the CdCl₂ type, a metal atom takes 2 SCH₃ in exchange for the surface's halide", "what_changes": "the compound", "here": "MnCl₂"}, {"series": "On MnCl₂(10-14), one Mn atom takes 2 of an anionic ligand in exchange for the surface's halide", "what_changes": "the ligand", "here": "SCH₃"}, {"series": "On MnCl₂(10-14), one Mn atom takes one SCH₃ after another", "what_changes": "their number", "here": 2}, {"series": "On chlorides, heavier halides and chlorinated surfaces, a metal atom takes as many SCH₃ as its valence", "what_changes": "the surface", "here": "MnCl₂(10-14)"}], "method": {"slab": "The slab was cut from the crystal, at r²SCAN+rVV10's lattice, as a stoichiometric and nonpolar one whose ending the learned potential PET-MAD chose. Both its sides were relaxed in r²SCAN+rVV10 before its lowest atoms were held. Its ions start in high spin, all parallel. The searches for lower electronic states keep that order, and no Hubbard U is used. For this record DFT relaxed all but the 18 held atoms of the slab's 72 (Mn₂₄Cl₄₈), in a periodic cell of 13.15 by 13.15 Å at 66° (1.58 nm²) that is 27.5 Å high.", "dft": "Plane-wave PAW DFT in our DFT code, with a cutoff of 570 eV (around which the plane waves fade out), the Γ point alone, Gaussian smearing of 0.02 eV and a dipole correction. Each gas is one molecule in a box, at the same cutoff. Structures were converged on r²SCAN+rVV10's own forces, to 0.03 eV/Å unless a doubt says otherwise, by our optimiser, in which a learned potential only chooses the next point. Each energy is then a single point with a search for lower electronic states, magnetic ones included. The values in HSE06-D3(BJ), rev-vdW-DF2, RPBE and ωB97M-V are such single points on r²SCAN+rVV10's structures, and not those methods' own minima or saddles. RPBE has no dispersion term, so can put a state that dispersion binds, as it does a large adsorbed molecule, far too high.", "search": "Each changed surface was searched with the potential PET-MAD-S 1.6, learned from r²SCAN without spin, with D3(BJ) added, in 144 to 480 relaxations from random starts, short hot dynamics, ligands placed anew and hops of anions. That potential was shown Mg in place of Mn. The lowest forms were then annealed and ranked again by a second learned potential, for further starts. Only forms in which every ligand is whole and bonded to the reacting atom, and no other metal atom has moved by over 1.6 Å, were counted. Those counts include a deeper search, from new starts and with more moves of anions, for the surface with 2 SCH₃ on its Mn atom and 2 Cl fewer and the surface without its Mn atom and 2 Cl. The vacancy was also searched without the limit on moves, which gained 0.1 eV at most. Molecules' shapes and spins were searched with the learned potential OrbMol-v2. DFT relaxed the lowest one or few of each, and its own lowest is given. A lower form may exist.", "crystal": "The bulk crystal is MnCl₂ in the space group R-3m, relaxed in r²SCAN+rVV10, with a 7×7×7 mesh of k-points. It starts as a ferromagnet, and its largest moment in μB ends at 4.6 in HSE06-D3(BJ), 4.6 in RPBE, 4.5 in rev-vdW-DF2, 4.6 in r²SCAN+rVV10 and 4.6 in ωB97M-V."}, "known_errors": ["This sort missed our check against the temperatures at which chlorosilanes and TiCl₄ begin to etch fluoride powders, which tests only an order. Over 17 cases, the energy of an atom's whole removal from one flat face in r²SCAN+rVV10 put 28 of 38 like pairs (74%) in the measured order, where the mark was 75% and chance gives 50%. Those cases rest on seven slabs, and no other ligand or sort of surface was tested.", "A search with twice the effort and another seed led DFT to a form of one of the changed surfaces over 0.1 eV lower in 11 of 46 repeated cases (by up to 1.33 eV). Those repeats were made without any deeper search. On halides, slabs with 1.5 to 2.1 times the atoms changed 12 cases' energies by 0.076 eV on average (2.1% of their mean size), and by at most 0.22. VASP, on the same structures and where it found the same total moments, changed 26 cases' energies by 0.035 eV on average (1.3% of their mean size), and by at most 0.18. A finer k-mesh changed 24 cases' energies by 0.007 eV on average (0.2% of their mean size), and by at most 0.08.", "With two or more ligands on the atom, one search alone can miss a far lower form. ", "Molecules and crystals passed our check of the changes between like cases, against measured or tabulated enthalpies, which include the vibrations that these energies lack. r²SCAN+rVV10's mean errors, with their shares of the enthalpies' mean size, were 0.17 eV (5%) for 19 sublimations of halides, 0.10 eV (9%) for 13 gaseous dimers and adducts, 0.31 eV (33%) for 9 gas reactions that each exchange two to four F for Cl (half of it from InF₃ alone) and 0.33 eV (35%) for 4 reactions that form gaseous acetylacetonates. In the first two groups its values mostly lie above the enthalpies. On r²SCAN+rVV10's structures the four shares were 4, 8, 50 and 52% in HSE06-D3(BJ); 11, 10, 39 and 46% in rev-vdW-DF2; 43, 42, 41 and 53% in RPBE; 4, 5, 35 and 24% in ωB97M-V.", "Energies are electronic ones, extrapolated to no smearing, with no zero-point, thermal or entropy terms and no spin–orbit coupling. They hold for this slab and coverage, and the slab's size wasn't varied for this case.", "These are differences between minima. No barrier was calculated, nor any decomposition of the ligands, and each gas is the one written molecule, though some would condense or form larger ones."], "values": [{"quantity": "energy to take up the last ligand from its acid", "definition": "[the surface with 1 SCH₃ on its Mn atom and 1 Cl fewer] + CH₃SH → [the surface with 2 SCH₃ on its Mn atom and 2 Cl fewer] + HCl", "eV": {"r²SCAN+rVV10": 0.42, "HSE06-D3(BJ)": 0.37, "rev-vdW-DF2": 0.34, "RPBE": 0.53, "ωB97M-V": 0.46}, "agreement": "The 4 methods with dispersion agree on the sign, and span 0.12 eV, or 29% of r²SCAN+rVV10's value. RPBE, without dispersion, has the same sign as r²SCAN+rVV10."}, {"quantity": "energy for the atom to leave with its ligands", "definition": "[the surface with 2 SCH₃ on its Mn atom and 2 Cl fewer] → [the surface without its Mn atom and 2 Cl] + Mn(SCH₃)₂", "eV": {"r²SCAN+rVV10": 3.51, "HSE06-D3(BJ)": 3.83, "rev-vdW-DF2": 3.03, "RPBE": 1.33, "ωB97M-V": 3.79}, "agreement": "The 4 methods with dispersion agree on the sign, and span 0.80 eV, or 23% of r²SCAN+rVV10's value. RPBE, without dispersion, has the same sign as r²SCAN+rVV10."}, {"quantity": "energy for the atom to leave as its plain halide", "definition": "[the starting surface] → [the surface without its Mn atom and 2 Cl] + MnCl₂", "eV": {"r²SCAN+rVV10": 2.81, "HSE06-D3(BJ)": 3.01, "rev-vdW-DF2": 2.31, "RPBE": 1.07, "ωB97M-V": 3.09}, "agreement": "The 4 methods with dispersion agree on the sign, and span 0.78 eV, or 28% of r²SCAN+rVV10's value. RPBE, without dispersion, has the same sign as r²SCAN+rVV10."}, {"quantity": "energy of the whole removal from this site", "definition": "[the starting surface] + 2 CH₃SH → [the surface without its Mn atom and 2 Cl] + Mn(SCH₃)₂ + 2 HCl", "eV": {"r²SCAN+rVV10": 4.29, "HSE06-D3(BJ)": 4.48, "rev-vdW-DF2": 3.64, "RPBE": 2.42, "ωB97M-V": 4.67}, "agreement": "The 4 methods with dispersion agree on the sign, and span 1.03 eV, or 24% of r²SCAN+rVV10's value. RPBE, without dispersion, has the same sign as r²SCAN+rVV10."}, {"quantity": "energy of the whole removal from the bulk crystal", "definition": "[one Mn atom's share of the bulk crystal] + 2 CH₃SH → Mn(SCH₃)₂ + 2 HCl", "eV": {"r²SCAN+rVV10": 3.77, "HSE06-D3(BJ)": 3.88, "rev-vdW-DF2": 3.23, "RPBE": 2.22, "ωB97M-V": 4.05}, "agreement": "The 4 methods with dispersion agree on the sign, and span 0.82 eV, or 22% of r²SCAN+rVV10's value. RPBE, without dispersion, has the same sign as r²SCAN+rVV10."}], "states": {"about": "All of these are r²SCAN+rVV10's, unless a key names another method. An atom's number is its place in the cell, and a bonded neighbour is any atom within about 1.3 times the sum of the covalent radii. Atoms' moments are Hirshfeld's. A slab's gap and edges are those of the whole thin slab at its k-points, surface states and underside included, so they aren't the material's own. Where a molecule has no bound empty level, its LUMO is a state of its box. The dipole is the whole cell's, and is positive where its positive end is on top. Numbers differ from state to state. Positions are those of the reacting atom, its ligands and their bonded neighbours, or of the atoms around a vacancy, with the vacuum along +z.", "each": [{"state": "the starting surface", "formula": "Mn₂₄Cl₄₈", "bonded_neighbours_Å": {"Mn10": "Cl62 2.41, Cl61 2.41, Cl28 2.46, Cl59 2.59, Cl60 2.59"}, "bonds_that_tie_it_to_the_surface_Å": {"Mn10": [2.41, 2.41, 2.46, 2.59, 2.59]}, "bader_charges_e": {"Mn10": 1.41}, "moments_muB": {"cell": 120.0, "Mn10": 4.63, "sizes on the other Mn": "4.61 to 4.63"}, "gap_eV": {"r²SCAN+rVV10": 2.5, "HSE06-D3(BJ)": 4.2}, "band_edges_from_the_vacuum_eV": {"r²SCAN+rVV10": {"highest_filled": -6.2, "lowest_empty": -3.71}, "HSE06-D3(BJ)": {"highest_filled": -7.09, "lowest_empty": -2.89}}, "dipole_e_Å": 0.0, "positions_Å": "Mn10 12.88 0.41 13.81; Cl28 13.06 0.14 11.37; Cl59 15.41 -0.12 13.95; Cl60 12.34 -2.12 13.95; Cl61 13.61 2.65 14.31; Cl62 10.54 0.65 14.31"}, {"state": "the surface with 1 SCH₃ on its Mn atom and 1 Cl fewer", "formula": "Mn₂₄CH₃SCl₄₇", "other_starts_relaxed_by_dft_lie_higher_by_eV": [0.02, 0.06, 0.1], "bonded_neighbours_Å": {"Mn10": "Cl61 2.39, Cl59 2.43, Cl28 2.47, Cl60 2.73, S72 2.50"}, "bonds_that_tie_it_to_the_surface_Å": {"Mn10": [2.39, 2.43, 2.47, 2.73]}, "ligands'_bonds_to_metal_atoms_Å": ["SCH₃: S72–Mn10 2.50, S72–Mn22 2.50, S72–Mn23 2.54"], "rise_from_its_starting_place_Å": -0.01, "bader_charges_e": {"Mn10": 1.38, "S72": -0.69, "sum over the ligands": -0.57}, "moments_muB": {"cell": 120.0, "Mn10": 4.62, "S72": 0.18, "sizes on the other Mn": "4.60 to 4.63"}, "gap_eV": {"r²SCAN+rVV10": 2.34, "HSE06-D3(BJ)": 3.96}, "dipole_e_Å": 0.25}, {"state": "the surface with 2 SCH₃ on its Mn atom and 2 Cl fewer", "formula": "Mn₂₄C₂H₆S₂Cl₄₆", "other_starts_relaxed_by_dft_lie_higher_by_eV": [0.0, 0.05, 0.08, 0.09], "bonded_neighbours_Å": {"Mn10": "S76 2.39, S71 2.48, Cl59 2.45, Cl28 2.50"}, "bonds_that_tie_it_to_the_surface_Å": {"Mn10": [2.45, 2.5]}, "ligands'_bonds_to_metal_atoms_Å": ["SCH₃: S71–Mn10 2.48, S71–Mn22 2.49, S71–Mn23 2.56", "SCH₃: S76–Mn10 2.39, S76–Mn15 2.41"], "rise_from_its_starting_place_Å": 0.2, "bader_charges_e": {"Mn10": 1.32, "S71": -0.69, "S76": -0.63, "sum over the ligands": -1.13}, "moments_muB": {"cell": 120.0, "Mn10": 4.61, "S71": 0.19, "S76": 0.16, "sizes on the other Mn": "4.60 to 4.63"}, "gap_eV": {"r²SCAN+rVV10": 2.17, "HSE06-D3(BJ)": 3.68}, "band_edges_from_the_vacuum_eV": {"r²SCAN+rVV10": {"highest_filled": -5.56, "lowest_empty": -3.39}, "HSE06-D3(BJ)": {"highest_filled": -6.29, "lowest_empty": -2.61}}, "dipole_e_Å": 0.27, "positions_Å": "Mn10 12.90 0.38 14.01; Mn15 9.92 -1.83 14.01; Mn22 15.77 2.55 13.75; Mn23 15.61 -0.40 11.58; Cl28 13.08 0.11 11.53; Cl59 13.37 2.79 14.08; S71 15.37 0.11 14.07; C72 16.24 -0.63 15.48; H73 16.04 -0.02 16.36; H74 15.87 -1.64 15.63; H75 17.31 -0.65 15.26; S76 10.91 -0.02 15.27; C77 9.84 1.44 15.37; H78 9.49 1.55 16.40; H79 10.41 2.32 15.08; H80 8.99 1.32 14.71"}, {"state": "CH₃SH", "formula": "CH₄S", "bonded_neighbours_Å": {"H1": "S2 1.34"}, "bader_charges_e": {"H1": -0.06, "S2": 0.02}}, {"state": "HCl", "formula": "HCl", "bonded_neighbours_Å": {"H1": "Cl2 1.28"}, "bader_charges_e": {"H1": 0.29, "Cl2": -0.29}}, {"state": "the surface without its Mn atom and 2 Cl", "formula": "Mn₂₃Cl₄₆", "bonded_neighbours_Å": {"Cl27": "Mn22 2.41, Mn23 2.41", "Cl58": "Mn21 2.30, Mn22 2.53", "Cl59": "Mn14 2.30, Mn23 2.53", "Mn22": "Cl27 2.41, Cl58 2.53, Cl52 2.53, Cl57 2.61, Cl48 2.61, Cl46 2.66", "Mn23": "Cl27 2.41, Cl59 2.53, Cl52 2.53, Cl44 2.61, Cl55 2.61, Cl50 2.66", "Mn21": "Cl58 2.30, Cl63 2.35, Cl57 2.43, Cl56 2.44", "Mn14": "Cl59 2.30, Cl60 2.35, Cl44 2.43, Cl45 2.44"}, "moments_muB": {"cell": 115.0, "sizes on the other Mn": "4.60 to 4.63"}, "gap_eV": {"r²SCAN+rVV10": 2.47, "HSE06-D3(BJ)": 4.17}, "dipole_e_Å": 0.17, "positions_Å": "Mn14 9.83 -2.12 13.86; Mn21 16.43 2.19 13.86; Mn22 15.44 -0.28 11.58; Mn23 12.49 -2.21 11.58; Cl27 13.07 0.13 11.41; Cl58 15.49 0.10 14.08; Cl59 12.12 -2.10 14.08"}, {"state": "Mn(SCH₃)₂", "formula": "MnC₂H₆S₂", "bonded_neighbours_Å": {"Mn1": "S7 2.24, S2 2.24"}, "bader_charges_e": {"Mn1": 1.11, "S2": -0.57, "S7": -0.57}, "moments_muB": {"molecule": 5.0, "Mn1": 4.73}, "homo_lumo_gap_eV": {"r²SCAN+rVV10": 2.6, "HSE06-D3(BJ)": 3.43}, "positions_Å": "Mn1 9.06 9.22 9.46; S2 9.27 8.48 7.36; C3 8.82 6.71 7.43; H4 7.82 6.57 7.85; H5 8.82 6.34 6.40; H6 9.54 6.14 8.01; S7 8.79 9.93 11.57; C8 7.19 10.82 11.57; H9 6.38 10.20 11.18; H10 6.96 11.07 12.60; H11 7.26 11.74 10.99"}, {"state": "MnCl₂", "formula": "MnCl₂", "bonded_neighbours_Å": {"Mn1": "Cl2 2.16, Cl3 2.16"}, "bader_charges_e": {"Mn1": 1.31, "Cl3": -0.66}, "moments_muB": {"molecule": 5.0, "Mn1": 4.75, "Cl2": 0.13, "Cl3": 0.13}}]}, "run_times": ["r²SCAN+rVV10 relaxation in our DFT code, with the learned potential PET-MAD choosing the steps, 12 runs (69 to 80 atoms): 179 to 796 s each on 16 vCPUs (AMD EPYC, Intel Xeon).", "r²SCAN+rVV10 single point in our DFT code, with a search for lower electronic states, 12 runs (69 to 80 atoms): 123 to 558 s each on 16 vCPUs (AMD EPYC, Intel Xeon).", "search for low forms with the learned potential PET-MAD and D3(BJ), 7 runs (69 to 80 atoms): 568 to 1,892 s each on 16 vCPUs (AMD EPYC, Intel Xeon).", "search for low forms with the learned potential PET-MAD and D3(BJ) (72 atoms): 858 s on 32 vCPUs (AMD EPYC).", "rev-vdW-DF2 single point in our DFT code, with a search for lower electronic states, 5 runs (69 to 80 atoms): 45 to 208 s each on 16 vCPUs (AMD EPYC, Intel Xeon).", "RPBE single point in our DFT code, with a search for lower electronic states, 5 runs (69 to 80 atoms): 33 to 140 s each on 16 vCPUs (AMD EPYC, Intel Xeon).", "HSE06-D3(BJ) single point in our DFT code, with a search for lower electronic states, 3 runs (69 to 72 atoms): 20 to 24 s each on one H200.", "ωB97M-V single point in our DFT code, with a search for lower electronic states, 2 runs (69 to 72 atoms): 53 to 66 s each on one H200.", "anneals by molecular dynamics, and relaxations with a learned potential, and not DFT, 4 runs (69 to 80 atoms): 88 to 120 s each on one shared H100.", "HSE06-D3(BJ) single point in our DFT code, with a search for lower electronic states, 2 runs (76 to 80 atoms): 24 to 27 s each on one H100.", "ωB97M-V single point in our DFT code, with a search for lower electronic states, 3 runs (69 to 80 atoms): 60 to 72 s each on one H100.", "search for a molecule's low forms with the learned potential OrbMol-v2, 4 runs (2 to 11 atoms): 9 to 65 s each on 8 vCPUs (AMD EPYC, Intel Xeon).", "r²SCAN+rVV10 relaxation of a molecule in our DFT code, with the learned potential OrbMol-v2 choosing the steps, 4 runs (2 to 11 atoms): 13 to 184 s each on 16 vCPUs (AMD EPYC, Intel Xeon).", "r²SCAN+rVV10 single point of a molecule in our DFT code, with a search for lower electronic states, 3 runs (2 to 6 atoms): 37 to 61 s each on 8 vCPUs (AMD EPYC).", "rev-vdW-DF2 single point of a molecule in our DFT code, with a search for lower electronic states, 3 runs (2 to 6 atoms): 21 to 35 s each on 8 vCPUs (AMD EPYC).", "RPBE single point of a molecule in our DFT code, with a search for lower electronic states, 3 runs (2 to 6 atoms): 9 to 20 s each on 8 vCPUs (AMD EPYC).", "HSE06-D3(BJ) single point of a molecule in our DFT code, with a search for lower electronic states, 2 runs (2 to 6 atoms): 17 to 25 s each on 8 vCPUs (AMD EPYC).", "ωB97M-V single point of a molecule in our DFT code, with a search for lower electronic states, 2 runs (2 to 6 atoms): 60 to 85 s each on 8 vCPUs (AMD EPYC).", "r²SCAN+rVV10 single point of a molecule in our DFT code, with a search for lower electronic states (11 atoms): 104 s on 16 vCPUs (AMD EPYC).", "rev-vdW-DF2 single point of a molecule in our DFT code, with a search for lower electronic states (11 atoms): 44 s on 16 vCPUs (Intel Xeon 6975P-C).", "RPBE single point of a molecule in our DFT code, with a search for lower electronic states (11 atoms): 23 s on 16 vCPUs (AMD EPYC).", "HSE06-D3(BJ) single point of a molecule in our DFT code, with a search for lower electronic states (11 atoms): 13 s on one H100.", "ωB97M-V single point of a molecule in our DFT code, with a search for lower electronic states (11 atoms): 23 s on one H100.", "HSE06-D3(BJ) single point of a molecule in our DFT code, with a search for lower electronic states (3 atoms): 15 s on one H200.", "ωB97M-V single point of a molecule in our DFT code, with a search for lower electronic states (3 atoms): 23 s on one H200.", "r²SCAN+rVV10 single point of the bulk crystal in our DFT code, with a search for lower electronic states (3 atoms): 7 s on 16 vCPUs (AMD EPYC).", "rev-vdW-DF2 single point of the bulk crystal in our DFT code, with a search for lower electronic states (3 atoms): 6 s on 16 vCPUs (AMD EPYC).", "RPBE single point of the bulk crystal in our DFT code, with a search for lower electronic states (3 atoms): 6 s on 16 vCPUs (AMD EPYC).", "HSE06-D3(BJ) single point of the bulk crystal in our DFT code, with a search for lower electronic states (3 atoms): 14 s on one H100.", "ωB97M-V single point of the bulk crystal in our DFT code, with a search for lower electronic states (3 atoms): 23 s on one H200."]}